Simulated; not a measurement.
{"formula": "Ca2ZrO4", "space_group": "Pbam", "property": "point defect", "of": {"defect": "Nb on Zr's site"}, "method": {"name": "HSE06 supercell at one k-point, with the atoms held where r²SCAN left them after a search in PBEsol, and corrected for its size", "program": "VASP 6.6.1, with our DFT code for the band gap and the permittivities, and pydefect 0.10.1 for the correction", "known_error": "Twenty donors' levels were 0.13 eV from measured ones on average, but the eight deeper than 0.1 eV were 0.3 off and the worst 1.2."}, "notes": ["Charges from +1 to −1 were calculated, in a supercell of 84 atoms whose images lie 11.4 Å apart. There, at one mean-value k-point, away from Γ, VASP relaxed eleven defect structures with PBEsol, and then, with r²SCAN, the best at each charge that the defect held. A relaxation stops, often at its first step in the second functional, once it is predicted to gain under 4 meV more in the first or 8 meV in the second, and that gain is counted. One that runs out of steps may have up to 50 meV left. The size correction (after Kumagai and Oba) uses a static permittivity of 13 to 25 by axis.", "Where Nb has a partly filled d or f shell, its levels are less sure, since its structures and spins come from semilocal functionals, and a hybrid too can misplace such a shell.", "Only the nearest neighbours are listed, so longer bonds may be left out.", "The remaining notes are on the crystal's structure and ground state.", "The gap in r²SCAN is typically 20 to 30% too narrow, by our tests."], "caution": "Some of these results are doubtful; see the notes after them.", "structure": {"cell": {"a": 5.716, "b": 9.854, "c": 3.289}, "sites": [["Ca", "4g", 0.0667, 0.3197, 0], ["Zr", "2b", 0, 0, 0.5], ["O", "4g", 0.2293, 0.0439, 0], ["O", "4h", 0.1389, 0.8055, 0.5]], "relaxed_in": "r²SCAN", "starting_structure": "a calculated one from the Open Quantum Materials Database"}, "values": {"host_band_gap_eV": 5.46, "stable_charges": [1, 0, -1], "transition_levels": [{"charges": "+1/0", "above_valence_band_eV": 3.78, "below_conduction_band_eV": 1.69}, {"charges": "0/-1", "above_valence_band_eV": 5.13, "below_conduction_band_eV": 0.33}]}, "ground_state": {"method": "r²SCAN", "program": "our DFT code", "energy_above_hull_meV_per_atom": 0, "magnetic_order": "none"}, "notes_on_the_results": {"notes": ["VASP then ran HSE06 on three of the defect's structures and on the perfect cell, with the atoms held. Those are the states that were stable in r²SCAN or might become so, with any other spin that lay lowest in PBEsol but that neither of the two could hold, and the hybrid hasn't tested any other charge. The valence-band top is the perfect cell's highest level, moved by r²SCAN's step from its k-point to the true top, and the gap of 5.5 eV is HSE06's by our DFT code.", "As the Fermi level rises through the gap, the defect's charge goes from +1 to 0, then −1. (+1/0) lies 3.78 eV above the valence-band top and 1.69 eV below the conduction-band bottom. (0/−1) lies 5.13 eV above the valence-band top and 0.33 eV below the conduction-band bottom.", "Counting from the valence-band top, the study from r²SCAN's energies, in the same gap, has (+1/0) at 3.92 eV; (0/−1) at 5.09 eV.", "At a charge of +1, it has 6 O at 2.00 to 2.06 Å, where Zr had 6 O at 2.07 to 2.15 Å. At a charge of 0, with one unpaired electron and 86% of the atoms' spin on one Nb, it has 6 O at 2.00 to 2.18 Å, where Zr had 6 O at 2.07 to 2.15 Å. At a charge of −1, it has 6 O at 2.01 to 2.27 Å, where Zr had 6 O at 2.07 to 2.15 Å.", "In the study in r²SCAN, the last electron at a charge of −1 is bound hardly more deeply, if at all, than one that traps itself in the perfect crystal, which gains 0.38 eV with its self-interaction avoided. So it may belong or pass to the host, and that charge may not be stable. HSE06 often makes so wide a gap too narrow, by a few tenths of an eV or, in the widest, by over 2 eV, so levels may lie further from one edge or both than is given, and one just inside the true gap may be missed.", "The remaining notes are on the crystal's structure and ground state.", "Learned potentials relaxed some other structures of this formula and put them higher, and DFT didn't calculate them, so one may still be lower."]}, "run_times": {"this_property": ["Our DFT code, r²SCAN single point (14 atoms, 60 k-points): 12 s on 4 vCPUs (Intel Xeon Platinum 8259CL).", "Our DFT code, HSE06 single point with band energies (14 atoms, 30 k-points, bands at 1 k-point): 30 s on 16 vCPUs (AMD EPYC).", "Our DFT code, r²SCAN single point with band energies (14 atoms, 135 k-points, bands at 4 k-points): 13 s on 4 vCPUs (Intel Xeon 6975P-C).", "Our DFT code, r²SCAN DFPT Γ-point phonons, permittivity and Born charges with their ground state (14 atoms, 60 k-points, further k-points of its own for the field's response): 68 s on 4 vCPUs (Intel Xeon 6975P-C).", "pydefect, finite-size charge corrections, 12 runs: 2 to 3 s each on 4 vCPUs (AMD EPYC), summing to 25 s.", "Its runs, timed or not, include those on the perfect crystal, and the semilocal search for the defect's structures."]}}